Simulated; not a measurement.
{"formula": "MgZnHfO4", "space_group": "Imma", "property": "phonon spectrum", "method": {"name": "harmonic phonons by finite displacements in r²SCAN", "program": "The DFT code for the forces and phonopy 4.13 for the interpolation, with our own scripts for the force constants and sums", "known_error": "In our tests of r²SCAN on insulators without moments, the highest optical frequency at Γ, without any longitudinal shift, was typically 1.3% from the measured one (91 crystals) and the entropy at 298 K 1.2% (62), with nine in ten within about 6 and 4%, but one soft polar mode was 30% too low."}, "notes": ["The force constants are from frozen waves at 5 distinct wavevectors, on a superlattice that is at least 12 Å across.", "The LO–TO splitting is from Born charges and ε∞ found by perturbation theory with r²SCAN.", "The optical frequencies at Γ are without the shift of the longitudinal modes.", "The sums over the modes are given whether or not the crystal survives to each temperature, and leave out anharmonicity and thermal expansion.", "An instability between the calculated wavevectors could be missed, as could a weak one to a uniform strain.", "The Debye temperature is that of a Debye spectrum with the same mean frequency, and can lie far from the usual one, which rests on the sound waves.", "The dispersion's lines are in the reciprocal axes of the conventional cell, and run from Γ up to the wave that doubles the primitive cell. A point with * is interpolated, which is least sure for the lowest branches, and can make a real mode imaginary. At ζ = 0 the longitudinal modes have their shift for that direction.", "Wavevectors q are in the reciprocal axes of the conventional cell.", "The values leave out spin–orbit coupling.", "The remaining notes are on the crystal's structure and ground state.", "The gap in r²SCAN is typically 20 to 30% too narrow, by our tests."], "values": {"has_imaginary_modes": false, "highest_frequency_cm-1": 702, "optical_frequencies_at_gamma_cm-1": [71, 83, 126, 133, 162, 163, 163, 169, 172, 223, 279, 296, 303, 303, 307, 336, 338, 354, 361, 375, 378, 383, 394, 406, 446, 464, 468, 470, 473, 478, 489, 506, 510, 514, 528, 542, 609, 664, 686], "highest_longitudinal_frequency_at_gamma_cm-1": 696, "frequencies_at_zone_boundary_cm-1": {"q = (1/2, 0, 1/2)": [61, 64, 73, 123, 127, 137, 138, 139, 154, 169, 186, 240, 256, 263, 305, 307, 323, 330, 331, 351, 361, 368, 369, 373, 386, 402, 403, 444, 450, 462, 478, 482, 496, 511, 524, 526, 540, 547, 586, 650, 661, 687], "q = (0, 1/2, 1/2)": [68, 84, 86, 92, 130, 143, 157, 168, 172, 173, 180, 189, 209, 288, 289, 290, 323, 328, 333, 346, 347, 354, 395, 405, 418, 430, 434, 440, 443, 446, 458, 468, 495, 504, 508, 524, 533, 549, 624, 656, 668, 676], "q = (0, 0, 1)": [73, 83, 97, 129, 132, 139, 145, 160, 164, 169, 172, 196, 252, 273, 288, 299, 321, 323, 343, 350, 364, 375, 393, 415, 415, 420, 428, 432, 436, 443, 477, 480, 491, 497, 501, 522, 548, 560, 596, 645, 650, 697], "q = (1/2, 1/2, 0)": [88, 88, 97, 97, 142, 142, 158, 158, 175, 175, 196, 196, 253, 253, 298, 298, 319, 319, 346, 346, 365, 365, 391, 391, 418, 418, 438, 438, 454, 454, 475, 475, 507, 507, 528, 528, 534, 534, 615, 615, 667, 667]}, "dispersion_cm-1": {"(ζ, 0, 0)": {"ζ = 0": [0, 0, 0, 71, 83, 130, 133, 162, 163, 163, 169, 198, 223, 279, 296, 303, 303, 307, 338, 343, 354, 361, 375, 378, 383, 406, 441, 446, 464, 468, 473, 478, 489, 506, 510, 514, 528, 542, 609, 648, 664, 686], "ζ = 1/2*": [54, 86, 92, 107, 113, 134, 139, 146, 165, 171, 175, 231, 256, 264, 299, 304, 321, 338, 342, 353, 363, 365, 367, 380, 397, 400, 402, 453, 455, 461, 475, 478, 503, 507, 520, 525, 533, 541, 598, 650, 653, 685], "ζ = 1": [73, 83, 97, 129, 132, 139, 145, 160, 164, 169, 172, 196, 252, 273, 288, 299, 321, 323, 343, 350, 364, 375, 393, 415, 415, 420, 428, 432, 436, 443, 477, 480, 491, 497, 501, 522, 548, 560, 596, 645, 650, 697]}, "(0, ζ, 0)": {"ζ = 0": [0, 0, 0, 71, 85, 126, 138, 162, 163, 163, 169, 172, 223, 279, 296, 303, 307, 336, 338, 348, 354, 361, 375, 383, 394, 404, 446, 464, 468, 470, 473, 478, 489, 500, 506, 510, 528, 542, 609, 661, 664, 686], "ζ = 1/2*": [73, 83, 93, 102, 130, 148, 150, 166, 171, 173, 177, 189, 193, 292, 294, 295, 319, 323, 327, 349, 360, 363, 401, 402, 410, 428, 429, 431, 441, 450, 472, 477, 489, 512, 522, 524, 528, 543, 628, 643, 664, 676], "ζ = 1": [73, 83, 97, 129, 132, 139, 145, 160, 164, 169, 172, 196, 252, 273, 288, 299, 321, 323, 343, 350, 364, 375, 393, 415, 415, 420, 428, 432, 436, 443, 477, 480, 491, 497, 501, 522, 548, 560, 596, 645, 650, 697]}, "(0, 0, ζ)": {"ζ = 0": [0, 0, 0, 71, 83, 126, 133, 162, 163, 167, 169, 172, 224, 279, 303, 303, 307, 321, 336, 338, 354, 375, 378, 383, 394, 406, 437, 452, 464, 470, 473, 478, 481, 489, 506, 510, 514, 542, 601, 664, 686, 696], "ζ = 1/2*": [59, 68, 84, 100, 109, 133, 135, 150, 156, 160, 175, 190, 240, 274, 293, 312, 312, 323, 339, 358, 360, 363, 384, 397, 400, 411, 433, 447, 449, 467, 472, 473, 476, 484, 505, 517, 542, 545, 593, 655, 673, 702], "ζ = 1": [73, 83, 97, 129, 132, 139, 145, 160, 164, 169, 172, 196, 252, 273, 288, 299, 321, 323, 343, 350, 364, 375, 393, 415, 415, 420, 428, 432, 436, 443, 477, 480, 491, 497, 501, 522, 548, 560, 596, 645, 650, 697]}}, "density_of_states": {"bin_width_cm-1": 40, "percent_of_modes": [0, 3, 6, 10, 8, 3, 2, 8, 9, 8, 8, 10, 8, 7, 1, 2, 5, 1]}, "mean_frequency_cm-1": 353, "mean_frequency_by_element_cm-1": {"Mg": 333, "Zn": 174, "Hf": 159, "O": 451}, "debye_temperature_of_the_mean_frequency_K": 677, "widest_gap_cm-1": 26, "branch_groups": [{"branches": 38, "range_cm-1": [0, 560], "kinetic_energy_percent": {"O": 53, "Zn": 16, "Hf": 16, "Mg": 15}}, {"branches": 4, "range_cm-1": [586, 702], "kinetic_energy_percent": {"O": 94}}], "zero_point_energy_meV_per_atom": 65.6, "vibrational_free_energy_meV_per_atom": {"50 K": 65, "100 K": 64, "200 K": 56, "298 K": 40, "600 K": -45, "1000 K": -213}, "vibrational_entropy_J_per_K_mol_atoms": {"50 K": 1.2, "100 K": 4.4, "200 K": 12.0, "298 K": 18.9, "600 K": 33.9, "1000 K": 46.1}, "isochoric_heat_capacity_J_per_K_mol_atoms": {"50 K": 2.7, "100 K": 7.2, "200 K": 15.0, "298 K": 19.2, "600 K": 23.2, "1000 K": 24.3}, "isochoric_specific_heat_at_298_K_J_per_g_K": 0.405, "mean_on_site_force_constant_N_per_m": {"Mg": 176, "Zn": 138, "Hf": 399, "O": 207}, "rms_displacement_along_one_axis_at_298_K_Å": {"Mg": 0.074, "Zn": 0.076, "Hf": 0.064, "O": 0.071}, "rms_displacement_along_one_axis_at_0_K_Å": {"Mg": 0.05, "Zn": 0.041, "Hf": 0.029, "O": 0.052}, "rms_displacement_by_axis_at_298_K_Å": {"Mg": {"a": 0.072, "b": 0.076, "c": 0.075}, "Zn": {"a": 0.077, "b": 0.074, "c": 0.076}, "Hf": {"a": 0.074, "b": 0.053, "c": 0.062}, "O": {"a": 0.072, "b": 0.069, "c": 0.071}}}, "structure": {"cell": {"a": 6.004, "b": 6.265, "c": 8.649}, "sites": [["Mg", "4c", 0.25, 0.25, 0.25], ["Zn", "4e", 0, 0.25, 0.6385], ["Hf", "4a", 0, 0, 0], ["O", "8h", 0, 0.0181, 0.2378], ["O", "8i", 0.2317, 0.25, 0.0043]], "relaxed_in": "r²SCAN", "starting_structure": "a calculated one from the Alexandria database"}, "ground_state": {"method": "r²SCAN", "program": "dft", "energy_above_hull_meV_per_atom": 59, "magnetic_order": "none"}, "notes_on_the_results": {"notes": ["The zone's boundary is listed only where a wave doubles the cell. The softest mode there has 85% of its kinetic energy on Hf. Hf moves furthest."]}, "run_times": {"this_property": ["r²SCAN single point, 65 runs: from 12 s (14 atoms, 4×4×4 k-mesh) to 41 s (28 atoms, 32 k-points) on 4 vCPUs (AMD EPYC), summing to 33 min.", "r²SCAN DFPT permittivity and Born charges with their ground state (14 atoms, 4×4×4 k-mesh, further k-points of its own for the field's response): 11 s on 16 vCPUs (AMD EPYC).", "phonopy, phonon spectrum and thermal properties from given force constants (14 atoms): 5 s on 4 vCPUs (AMD EPYC).", "phonopy, phonon density of states from given force constants (14 atoms): 4 s on 4 vCPUs (AMD EPYC).", "phonopy, phonon dispersion from given force constants (14 atoms): 2 s on 4 vCPUs (AMD EPYC).", "Together these used 2.3 vCPU-hours."]}}